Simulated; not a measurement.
{"formula": "Mo5Ge3", "space_group": "P6_3/mcm", "property": "relaxed structure and ground state", "method": {"name": "r²SCAN0", "program": "dft", "in_general": "The crystal is relaxed with density functional theory in a plane-wave PAW code, using r²SCAN0, a hybrid of r²SCAN with a quarter of exact exchange, with spin. DFT starts from a learned potential's guess (PET-MAD or PET-OMat) where that lies near the starting structure, and from the starting structure too where the guess goes far. A few collinear magnetic orders are tried wherever a moment survives, and the relaxation keeps the starting symmetry unless such an order lowers it. All this is at 0 K, for perfectly ordered crystals, without zero-point energy, spin–orbit coupling, a Hubbard U or long-range dispersion forces. Here r²SCAN relaxes each crystal first and searches its magnetic orders. r²SCAN0 then relaxes it again on a coarser k-mesh, and its energy is corrected to the usual mesh by the change that r²SCAN shows between the two. In HSE06, where we tested it, that leaves an error of about 2 meV per atom in an insulator, and up to 20 in a metal. Where both functionals give a crystal no moments and a gap of over 0.15 eV, and r²SCAN shows that the coarser mesh displaces its structure, that is corrected in the same way.", "caveats": ["In a magnetic alloy or element, r²SCAN0 has several states of the d orbitals, and one of lower symmetry may lie below this one. In our tests in HSE06 one did in four of eight such metals, by 0.04 to 0.21 eV per atom. Opposed spins can themselves lower the symmetry and reach such a state, so the difference between the two orders may be off by as much."]}, "notes": ["In a magnetic alloy or element, r²SCAN0 has several states of the d orbitals, and one of lower symmetry may lie below this one. In our tests in HSE06 one did in four of eight such metals, by 0.04 to 0.21 eV per atom. Opposed spins can themselves lower the symmetry and reach such a state, so the difference between the two orders may be off by as much.", "r²SCAN0 began from r²SCAN's result, and ran on a coarser k-mesh. Its energy is corrected to the usual mesh by the change that r²SCAN shows between the two, which in a metal leaves it uncertain by 5 to 20 meV per atom."], "caution": "Some of these results are doubtful; see the notes after them.", "structure": {"cell": {"a": 7.395, "c": 5.054}, "sites": [["Mo", "4d", "1/3", "2/3", 0], ["Mo", "6g", 0.2294, 0, 0.25], ["Ge", "6g", 0.6051, 0, 0.25]], "relaxed_in": "r²SCAN0", "starting_structure": "a calculated one from the Materials Project", "before_relaxation": {"space_group": "P6_3/mcm", "cell": {"a": 7.478, "c": 5.129}, "sites": [["Mo", "4d", "1/3", "2/3", 0], ["Mo", "6g", 0.2328, 0, 0.25], ["Ge", "6g", 0.6074, 0, 0.25]]}}, "values": {"volume_Å3_per_atom": 14.96, "density_g_per_cm3": 9.68, "formation_energy_eV_per_atom": -0.005, "band_gap_eV": 0.0, "magnetic_order": "antiferromagnetic", "net_spin_moment_μB_per_formula_unit": 0.0, "largest_atomic_spin_moment_μB": 0.67}, "notes_on_the_results": {"notes": ["Relaxed Mo₅Ge₃: space group P6_3/mcm, 16 atoms in the primitive cell, 14.96 Å³ per atom, 9.68 g/cm³", "Neighbours: Mo1 has 8 Mo (2 at 2.53 and 6 at 3.19 Å) and 6 Ge at 2.60 Å. Mo2 has 5 Ge (2 at 2.54, 1 at 2.78 and 2 at 2.81 Å) and 10 Mo (2 at 2.94, 4 at 3.04 and 4 at 3.19 Å). Ge has 9 Mo at 2.54 to 2.81 Å and 2 Ge at 2.97 Å.", "Formation energy: −0.005 eV per atom, from bcc Mo (space group Im-3m) and Ge (space group Fd-3m).", "Magnetism: undecided, since r²SCAN0 can't rank its best parallel and opposed orders. The results here are for the one that is antiferromagnetic, with no net moment. Spins are parallel out to 4.23 Å, and opposed in 2/3 of the Mo2–Mo2 pairs at 4.73 Å and in 4/9 at 5.06 Å. The spins form (100) layers 1.5 to 3.5 Å apart, three up and three down. The moments within atomic spheres, whose radii are about 0.4 of each atom's shortest bond and so grow with it, are Mo2 ±0.65 and ±0.53 μB. r²SCAN searched the magnetic orders from 11 collinear starts, and its best with opposed spins was then relaxed in r²SCAN0, as were parallel spins. In r²SCAN0 it lies 0.7 meV per Mo below them, give or take 32 on these k-meshes, which is too little to rank them. The order that can't be ranked against this one has a net moment. In r²SCAN itself, the best order with opposed spins lies 0.2 meV per magnetic atom below parallel spins.", "This order shifts atoms by up to 0.02 Å, which is averaged out in the structure above.", "r²SCAN had relaxed the crystal to 15.22 Å³ per atom.", "Band gap (r²SCAN0): none, so it is a metal."]}, "run_times": {"this_calculation": ["The learned potential PET-MAD, first guess at the structure, which DFT may not use (16 atoms): 16 s on 4 vCPUs (Intel Xeon).", "r²SCAN single point, 11 runs: from 8 s (16 atoms, 175 k-points, light settings) to 1.8 min (16 atoms, 175 k-points, spin-polarised, light settings) on 4 vCPUs, summing to 5.2 min.", "r²SCAN single point, 15 runs (spin-polarised): from 11 s (16 atoms, 175 k-points, light settings) to 93 s (32 atoms, 192 k-points) on 16 vCPUs, summing to 11 min.", "r²SCAN relaxation, 2 runs (16 atoms, spin-polarised, 4 steps): 19 s (200 k-points) and 33 s (480 k-points) on 16 vCPUs (Intel Xeon).", "r²SCAN0 single point, 2 runs (spin-polarised): 7.1 min (16 atoms, 80 k-points) and 31 min (32 atoms, 18 k-points) on 32 vCPUs (Intel Xeon).", "r²SCAN0 single point (16 atoms, 80 k-points): 81 s on 16 vCPUs (AMD EPYC).", "r²SCAN0 relaxation, 2 runs (spin-polarised): 12 min (16 atoms, 80 k-points, 5 steps) and 60 min (32 atoms, 18 k-points, 6 steps) on 32 vCPUs (Intel Xeon).", "Together these used 62 vCPU-hours."]}}